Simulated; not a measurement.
{"formula": "AlGeTe", "space_group": "R-3m", "property": "Seebeck coefficient against doping and temperature", "of": {"carriers": "electrons"}, "method": {"name": "Boltzmann equation at a constant relaxation time, on r²SCAN's bands with spin–orbit coupling and without rVV10", "program": "The DFT code and BoltzTraP2 26.3.1", "known_error": "In our tests on 18 doped crystals with gaps under 1 eV in r²SCAN, it missed 76 measured coefficients by 24 μV/K in the median, and nine in ten by under 100. Our checks add no k-points between the lines that a note describes, so a value can occasionally be off by several times what they show, above all where many bands cross near an edge, as in a supercell."}, "notes": ["Each mass is that of one parabolic band with as many electrons and the same conductivity or Seebeck coefficient. Those are of the electrons alone, and count the undoped crystal's own among them.", "The values without an axis are for grains of all orientations side by side.", "While one sign of carrier conducts, the coefficient depends on how the relaxation time changes with energy, and not on its length. The second set of values has scattering in proportion to the density of states, which in doped crystals missed measurements by more, nearly always falling short, and sometimes had the wrong sign.", "Doping only moves the Fermi level in the static crystal's bands, which is crude at 10²¹ per cm³. Phonon drag and polarons are left out, and whether the crystal can be so doped or so heated isn't calculated.", "The remaining notes are on the crystal's structure and ground state.", "Without spin–orbit coupling, a narrow gap in r²SCAN+rVV10 of a compound of Sb, Te, Hg or Tl can be too wide as well as too narrow."], "caution": "Some of these results are doubtful; see the notes after them.", "values": {"net_doping_per_cm3": [1e+18, 1e+19, 1e+20, 1e+21], "seebeck_coefficient_microvolt_per_K": {"300 K": [-250, -116, -82, -37], "600 K": [-416, -247, -148, -71], "900 K": [-534, -359, -211, -106]}, "seebeck_coefficient_with_scattering_by_density_of_states_microvolt_per_K": {"300 K": [-178, -39, 46, -8], "600 K": [-287, -110, 14, -2], "900 K": [-377, -191, -35, 6]}, "seebeck_coefficient_by_axis_microvolt_per_K": {"a": {"300 K": [-252, -116, -72, -34], "600 K": [-408, -238, -136, -70], "900 K": [-530, -347, -201, -108]}, "c": {"300 K": [-221, -133, null, -46], "600 K": [-520, -368, -222, -74], "900 K": [-566, -452, -269, -96]}}, "conductivity_over_relaxation_time_1e18_per_ohm_m_s": {"300 K": [0.28, 2.5, 14, 68], "600 K": [0.2, 1.8, 12, 65], "900 K": [0.13, 1.3, 10, 61]}, "conductivity_over_relaxation_time_by_axis_1e18_per_ohm_m_s": {"a": {"300 K": [0.4, 3.5, 19, 78], "600 K": [0.28, 2.5, 16, 75], "900 K": [0.18, 1.7, 13, 72]}, "c": {"300 K": [0.044, 0.28, 5.4, 49], "600 K": [0.041, 0.41, 5.1, 45], "900 K": [0.048, 0.45, 4.7, 39]}}, "undoped_seebeck_coefficient_microvolt_per_K": {"600 K": -400, "900 K": -238}, "undoped_seebeck_coefficient_with_scattering_by_density_of_states_microvolt_per_K": {"600 K": -651, "900 K": -380}, "undoped_seebeck_coefficient_by_axis_microvolt_per_K": {"a": {"600 K": -716, "900 K": -499}, "c": {"600 K": 576, "900 K": 341}}, "undoped_conductivity_over_relaxation_time_1e18_per_ohm_m_s": {"600 K": 0.00088, "900 K": 0.026}, "undoped_conductivity_over_relaxation_time_by_axis_1e18_per_ohm_m_s": {"a": {"600 K": 0.001, "900 K": 0.027}, "c": {"600 K": 0.00064, "900 K": 0.025}}, "undoped_carriers_of_each_sign_per_cm3": {"600 K": 3200000000000000.0, "900 K": 1.3e+17}, "fermi_level_above_the_conduction_band_bottom_eV": {"300 K": [0.0, 0.1, 0.24, 0.46], "600 K": [-0.09, 0.04, 0.2, 0.44], "900 K": [-0.23, -0.05, 0.15, 0.41]}, "conductivity_mass_in_electron_masses": {"300 K": [0.1, 0.11, 0.2, 0.41], "600 K": [0.14, 0.16, 0.23, 0.43], "900 K": [0.21, 0.22, 0.28, 0.46]}, "seebeck_mass_in_electron_masses": {"300 K": [0.15, 0.2, 0.62, 1.2], "600 K": [0.27, 0.33, 0.65, 1.2], "900 K": [0.51, 0.54, 0.76, 1.3]}, "highest_power_factor_over_relaxation_time_1e10_W_per_m_K2_s": {"300 K": null, "600 K": 34, "900 K": 68}, "doping_at_that_power_factor_per_cm3": {"300 K": null, "600 K": 6e+20, "900 K": 1e+21}, "seebeck_coefficient_at_that_power_factor_microvolt_per_K": {"300 K": null, "600 K": -85, "900 K": -106}, "with_a_coefficient_of_at_least_100_microvolt_per_K": {"highest_power_factor_over_relaxation_time_1e10_W_per_m_K2_s": {"300 K": 4.1, "600 K": 33}, "doping_at_that_power_factor_per_cm3": {"300 K": 2e+19, "600 K": 4e+20}, "seebeck_coefficient_at_that_power_factor_microvolt_per_K": {"300 K": -101, "600 K": -100}}, "gap_of_these_bands_eV": 0.85}, "structure": {"cell": {"a": 4.055, "c": 35.526}, "sites": [["Al", "6c", 0, 0, 0.2472], ["Ge", "6c", 0, 0, 0.1782], ["Te", "6c", 0, 0, 0.3839]], "relaxed_in": "r²SCAN+rVV10", "starting_structure": "a calculated one, made by putting other elements into a structure from the Materials Project or the Crystallography Open Database and relaxing it with the learned potential PET-OMat"}, "ground_state": {"method": "r²SCAN+rVV10", "program": "dft", "energy_above_hull_meV_per_atom": 0, "magnetic_order": "none"}, "notes_on_the_results": {"notes": ["The undoped crystal's own electrons and holes change the coefficient by 10 μV/K or more up to 10¹⁸ per cm³ at 900 K, and the second set's often at heavier doping and lower temperature too. Those values hang on the gap, and on giving electrons and holes the same relaxation time. r²SCAN usually makes a gap too narrow. HSE06 gives these bands a gap of 1.19 eV.", "The bands have a gap of 0.85 eV, against a gap of 0.90 eV without spin–orbit coupling.", "Within 0.3 eV of their bottom, the conduction bands have minima at the zone-boundary point k = (0, 0, 1.5) (one valley) and at a point near k = (0, 0.47, 0.56) (6 valleys, 0.20 eV higher). Here k is in the reciprocal axes of the conventional cell. Valleys with a barrier of under 15 meV between them count as one. Where two bands cross, the interpolation can make the crossing look like a valley.", "The sums count the calculated bands' states within 1.2 eV of the band edges, with BoltzTraP2's limit on the Fermi function's argument (fd._FD_XMAX) set to 60. For the second set, our script finds the mean squared velocity at each energy in bins of 0.005 meV, on up to eight randomly shifted k-meshes.", "BoltzTraP2 interpolated the bands from 635 k-points that symmetry leaves distinct, and misses further points near the edges by about 1 meV. The crystal's lattice planes lie up to 11.8 Å apart, so each k-point near a band edge was put on a line of 16 across the zone, at right angles to those planes. As a check, the sums were repeated with lines of half as many, and with a Fourier series that is smoother from one line to the next, each time with other random shifts. That changes the given tables of Seebeck coefficients and conductivities by 3% or less, with a coefficient's size taken as at least 86 μV/K and at most 500. Any that it changes by over 5%, or doesn't give, is null, as is an axis's coefficient wherever its conductivity is. So is any mass or power factor that rests on one, or itself changes by over 10%, or whose best doping isn't settled.", "The undoped values hang on the gap, and the coefficient above all on the assumption that electrons and holes have the same relaxation time. At 600 K they hold only for a perfect crystal, since a real one's defects can outnumber so few carriers. At 300 K so few carriers cross the gap that they aren't given.", "The highest power factor is sought among the dopings of 10¹⁷ to 10²¹ per cm³ that give the coefficient the carriers' own sign, and leave the Fermi level within 0.5 eV of the gap. At 900 K it is still rising at one of those limits. At 600 K its coefficient is under 100 μV/K in size, so the carriers' own conduction of heat would leave a poor thermoelectric."]}, "run_times": {"this_property": ["r²SCAN single point, 2 runs (6 atoms): 5 s (64 k-points) and 9 s (338 k-points) on 4 vCPUs.", "r²SCAN single point with band energies, 2 runs (6 atoms, 128 k-points): 6 s (bands at 3 k-points) and 12 s (bands at 88 k-points) on 4 vCPUs (AMD EPYC).", "r²SCAN+SOC single point with band energies, 3 runs (6 atoms, 98 k-points): from 6 s (bands at 42 k-points) to 10 s (bands at 76 k-points) on 16 vCPUs (AMD EPYC), summing to 23 s.", "r²SCAN+SOC single point with band energies (6 atoms, 98 k-points, bands at 16 k-points): 14 s on 4 vCPUs (AMD EPYC).", "r²SCAN+SOC single point with band energies, 2 runs (6 atoms, 98 k-points, bands at 249 k-points): 1.8 to 3.5 min each on 4 vCPUs (Intel Xeon).", "BoltzTraP2, band interpolation and Boltzmann transport, 3 runs (6 atoms, 7 bands): from 36 s to 66 s (both of those: 635 irreducible k-points) on 4 vCPUs (Intel Xeon), summing to 2.6 min.", "BoltzTraP2, band interpolation and search for valleys (6 atoms, 7 bands, 143 irreducible k-points): 11 s on 4 vCPUs (AMD EPYC).", "Together these used 41 vCPU-minutes."]}}